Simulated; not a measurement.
{"formula": "KNa2P3O9", "space_group": "P-1", "property": "point defect", "of": {"defect": "K vacancy"}, "method": {"name": "HSE06 supercell at one k-point, with the atoms held where r²SCAN left them after a search in PBEsol, and corrected for its size", "program": "VASP 6.6.1, with our DFT code for the band gap and the permittivities, and pydefect 0.10.1 for the correction", "known_error": "This sort of defect wasn't checked systematically, but donors' levels deeper than 0.1 eV were 0.3 eV from measured ones on average, and anion vacancies' 0.5 eV; it binds localised holes less deeply than our study in r²SCAN, by up to 2 eV in the widest gaps."}, "notes": ["Charges from +1 to −1 were calculated, in a supercell of 90 atoms whose images lie 10.8 Å apart. There, at one mean-value k-point, away from Γ, VASP relaxed eight defect structures with PBEsol, and then, with r²SCAN, the best at each charge that the defect held. A relaxation stops, often at its first step in the second functional, once it is predicted to gain under 4 meV more in the first or 8 meV in the second, and that gain is counted. One that runs out of steps may have up to 50 meV left. The size correction (after Kumagai and Oba) uses a static permittivity of 5.4 to 6.7 by axis.", "The remaining notes are on the crystal's structure and ground state.", "The gap in r²SCAN is typically 20 to 30% too narrow, by our tests."], "caution": "Some of these results are doubtful; see the notes after them.", "structure": {"cell": {"a": 6.728, "b": 6.878, "c": 9.449, "alpha": 86.91, "beta": 70.04, "gamma": 75.55}, "sites": [["K", "2i", 0.1588, 0.4648, 0.1628], ["Na", "2i", 0.2274, 0.9273, 0.8294], ["Na", "2i", 0.2851, 0.2166, 0.4869], ["P", "2i", 0.237, 0.7448, 0.4763], ["P", "2i", 0.2931, 0.9547, 0.1942], ["P", "2i", 0.3746, 0.3877, 0.7811], ["O", "2i", 0.0623, 0.6496, 0.5671], ["O", "2i", 0.1492, 0.8723, 0.3503], ["O", "2i", 0.1576, 0.0042, 0.0963], ["O", "2i", 0.248, 0.2659, 0.7386], ["O", "2i", 0.2583, 0.5785, 0.8697], ["O", "2i", 0.3326, 0.867, 0.548], ["O", "2i", 0.3943, 0.1067, 0.2294], ["O", "2i", 0.4317, 0.5682, 0.3662], ["O", "2i", 0.479, 0.7483, 0.1264]], "relaxed_in": "r²SCAN", "starting_structure": "a measured one from the Crystallography Open Database"}, "values": {"host_band_gap_eV": 7.16, "stable_charges": [0, -1], "further_charges_may_be_stable": true, "transition_levels": [{"charges": "0/-1", "above_valence_band_eV": 0.66, "below_conduction_band_eV": 6.5}]}, "ground_state": {"method": "r²SCAN", "program": "our DFT code", "energy_above_hull_meV_per_atom": 1, "magnetic_order": "none"}, "notes_on_the_results": {"notes": ["VASP then ran HSE06 on two of the defect's structures and on the perfect cell, with the atoms held. Those are the states that were stable in r²SCAN or might become so, and the hybrid hasn't tested any other charge. The valence-band top is the perfect cell's highest level, moved by r²SCAN's step from its k-point to the true top, and the gap of 7.2 eV is HSE06's by our DFT code.", "As the Fermi level rises through the gap, the defect's charge goes from 0 to −1. (0/−1) lies 0.66 eV above the valence-band top and 6.50 eV below the conduction-band bottom. No positive state was found to be stable in the gap (but no starting structure put a second hole into the first one's distortion).", "Counting from the valence-band top, the study from r²SCAN's energies, in the same gap, has (0/−1) at 1.93 eV. That study's energy at a charge of 0 isn't plain r²SCAN's, whose self-interaction tends to spread a carrier. The trapped hole's energy is taken from its orbital, as calculated in the same structure without that carrier.", "At a charge of −1, its 7 nearest O (at first 2.67 to 3.17 Å away) move about 0.05 Å outwards. At a charge of 0, with one unpaired electron and 86% of the atoms' spin on two O, its 7 nearest O (at first 2.67 to 3.17 Å away) move about 0.1 Å outwards.", "With self-interaction taken out, the study in r²SCAN traps a hole 1.93 eV from the valence-band top, at a charge of 0. Methods can differ by half an eV or more on such a carrier, even on one structure.", "HSE06 often makes so wide a gap too narrow, by a few tenths of an eV or, in the widest, by over 2 eV, so levels may lie further from one edge or both than is given, and one just inside the true gap may be missed."]}, "run_times": {"this_property": ["Our DFT code, r²SCAN single point (30 atoms, 24 k-points): 23 s on 4 vCPUs (AMD EPYC).", "Our DFT code, HSE06 single point with band energies (30 atoms, 18 k-points, bands at 3 k-points): 2.1 min on 16 vCPUs (AMD EPYC).", "Our DFT code, r²SCAN single point with band energies (30 atoms, 60 k-points, bands at 4 k-points): 13 s on 16 vCPUs (AMD EPYC).", "Our DFT code, r²SCAN DFPT Γ-point phonons, permittivity and Born charges with their ground state (30 atoms, 24 k-points, further k-points of its own for the field's response): 87 s on 16 vCPUs (AMD EPYC).", "pydefect, finite-size charge corrections, 19 runs: 2 to 5 s each on 4 vCPUs, summing to 45 s.", "Its runs, timed or not, include those on the perfect crystal, and the semilocal search for the defect's structures."]}}